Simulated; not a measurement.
{"formula": "Nb2Rh3Pt3", "space_group": "Pmmm", "property": "optical response and colour of a metal", "method": {"name": "r²SCAN", "program": "dft", "known_error": "In our tests on 21 metals, its reflectance near 633 nm missed the measured one by 4 percentage points in the median, but by 19 to 28 in copper, TiN and AuAl₂, and in an earlier test by 38 in VN."}, "notes": ["The spectrum is that of independent particles, without local fields or spin–orbit coupling. The free electrons' damping isn't calculated, but taken as 0.1 eV. The transitions between bands are smeared by 0.1 eV, and their lifetimes, which would smooth peaks and dips, are left out.", "A reflectance is a flat surface's at normal incidence, and the colour is that of its mirror reflection in daylight. They and ε are means over polarisations. The film is free-standing and has that mean ε, and the sunlight is AM1.5G. The sphere is far smaller than the wavelength, and a value for a range is a mean over photon energy.", "The lowest plasmon is taken as the first energy at which ε₁ rises through zero with an ε₂ under 2, or under 5 if that zero is sharp."], "structure": {"cell": {"a": 3.919, "b": 3.966, "c": 7.73}, "sites": [["Nb", "2q", 0, 0, 0.2442], ["Rh", "1b", 0.5, 0, 0], ["Rh", "1d", 0.5, 0, 0.5], ["Rh", "1e", 0, 0.5, 0], ["Pt", "1g", 0, 0.5, 0.5], ["Pt", "2t", 0.5, 0.5, 0.2482]], "relaxed_in": "r²SCAN", "starting_structure": "a calculated one from the Alexandria database"}, "values": {"unscreened_plasma_energy_of_free_electrons_eV": 3.77, "least_unscreened_plasma_energy_over_polarisations_eV": 3.55, "polarisation_of_plasmon_and_onset": "none, as they are those of the mean ε", "lowest_plasmon_eV": null, "interband_onset_eV": null, "reflectance_percent": {"450 nm": 64, "550 nm": 61, "633 nm": 63, "650 nm": 64}, "permittivity_at_633_nm": {"ε1": 8.7, "ε2": 42}, "interband_ε2": {"0.5 eV": 38, "0.75 eV": 55, "1 eV": 42, "1.25 eV": 34, "1.5 eV": 36, "2 eV": 40, "3 eV": 39, "5 eV": 8.3}, "colour_CIELAB": {"L*": 83, "a*": 1, "b*": -3, "C*": 3}, "sunlight_absorbed_by_an_opaque_piece_percent": 38, "daylight_through_a_10_nm_film_percent": 9, "width_of_hyperbolic_range_eV": 0.0, "absorption_of_a_small_sphere_in_water_um2_per_um3": {"400 to 700 nm": 6.1, "700 to 1350 nm": 2.6}, "mean_interband_ε2_from_800_to_2500_nm": 41}, "ground_state": {"method": "r²SCAN", "program": "dft", "energy_above_hull_meV_per_atom": 6, "magnetic_order": "none"}, "notes_on_the_results": {"notes": ["The free electrons' plasma energy is 3.77 eV (3.8 along a, 3.9 along b and 3.6 along c). The mean ε₁ first rises through zero at 0.47 eV, but with an ε₂ of 50 that is too damped to count as a plasmon. The mean ε has no plasmon up to 24 eV.", "Up to 8 eV, the mean ε₂ of the transitions between bands has local peaks of 55 at 0.8 eV and 48 at 1.8 eV. It is already over 1 at 0.3 eV, the lowest energy that is looked at, so no onset is given.", "The absorption of a small sphere of it in water has no strong, clear peak between 0.5 and 5 eV, but rises to 47 μm² per μm³ by 5 eV. The sphere's plasmon needs ε₁ near −3.5 and a small ε₂.", "From 2.58 eV to 2.93 eV, ε₁ is negative for one polarisation and positive for another. But to count as hyperbolic it has to be larger in size than ε₂ in both, and no such range is 0.05 eV wide. Within that stretch it comes nearest at 2.78 eV, where ε is −1.8 + 40i along a, 4.0 + 39i along b and −4.5 + 43i along c."]}, "run_times": {"this_property": ["r²SCAN single point with independent-particle optics (8 atoms, 486 k-points, 144 bands, k·p interpolation between the k-points): 3.1 min on 4 vCPUs (AMD EPYC)."]}}